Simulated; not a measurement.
{"formula": "BaV2F6", "space_group": "P-31m", "property": "band gap and magnetic moments under pressure", "method": {"name": "r²SCAN+U (U = 1 eV on V), from cells of slightly less and more volume with the shape and atoms relaxed, at 0 K", "program": "dft", "known_error": "In our tests of r²SCAN on nine mostly stiff crystals without moments, the gap's dE/d ln V was on average 1.0 eV from the measured one and its dE/dP 7 meV per GPa, though a soft crystal's error per GPa can be many times that, and those tests say nothing of a magnet's slopes."}, "notes": ["The remaining notes are on the crystal's structure and ground state.", "In our tests on five chlorides and bromides, the gap in r²SCAN with a U was up to 1.5 eV too narrow. We have tested no fluoride, whose gap may be several eV too narrow.", "r²SCAN+U can choose the wrong magnetic order, or give one to a crystal that really has none."], "values": {"gap_slope_with_pressure_meV_per_GPa": 32.0, "gap_slope_with_log_volume_eV": -2.06, "least_direct_gap_slope_with_log_volume_eV": -2.14, "log_moment_slope_with_log_volume": 0.09, "hydrostatic_bulk_modulus_GPa": 64.2}, "structure": {"cell": {"a": 5.463, "c": 5.656}, "sites": [["Ba", "1a", 0, 0, 0], ["V", "2d", "1/3", "2/3", 0.5], ["F", "6k", 0.3648, 0, 0.2957]], "relaxed_in": "r²SCAN+U (U = 1 eV on V)", "starting_structure": "a calculated one from the Alexandria database"}, "ground_state": {"method": "r²SCAN+U", "program": "dft", "energy_above_hull_meV_per_atom": 27, "band_gap_eV": 2.48, "magnetic_order": "antiferromagnetic"}, "notes_on_the_results": {"notes": ["With 2% less and more volume (steps of 0.02 in ln V), and the shape and atoms relaxed, in the same magnetic order, the pressure changes by +1.33 and −1.24 GPa, which is a bulk modulus of 64.2 GPa. Each 1% of volume changes a by 0.35% and c by 0.31%.", "The r²SCAN+U gap changes by +43 meV when squeezed and by −39 meV when stretched, so dE/d ln V is −2.06 eV and dE/dP is 32.0 meV per GPa.", "The least direct gap changes by +45 meV when squeezed and by −41 meV when stretched, so its dE/d ln V is −2.14 eV and its dE/dP is 33.3 meV per GPa.", "The integral of the spin density's size, which is 0.66 μB per atom, changes by −0.18% when squeezed and by +0.17% when stretched, so d ln m/d ln V is 0.09."]}, "run_times": {"this_property": ["r²SCAN+U relaxation in a fixed cell, 5 runs (9 atoms, 7×7×7 k-mesh, spin-polarised): from 10 s (1 step) to 18 s (4 steps) on 16 vCPUs (AMD EPYC), summing to 74 s.", "r²SCAN+U single point with band energies, 3 runs (9 atoms, 7×7×7 k-mesh, bands at 39 k-points, spin-polarised): 12 to 13 s each on 16 vCPUs (AMD EPYC), summing to 38 s.", "Together these used 30 vCPU-minutes."]}}